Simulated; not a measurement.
{"material": "ZnO with Mn on 16.7% of the cation sites, stress-free", "wanted": "its permittivity, stiffness and piezoelectric constants", "series": ["ZnO with 8 X on cation sites, in a cell of 48 formula units, stress-free: the element X changes", "ZnO with n Mn on cation sites, in a cell of 48 formula units, stress-free: the number n changes"], "method": "Plane-wave PAW DFT in our DFT code, at 0 K, in a neutral periodic cell of 48 formula units, Zn40Mn8O48, with a smooth cutoff centred at 570 eV (510 in HSE06). Structures were searched with the learned potential PET-MAD, and relaxed on the forces of r²SCAN+rVV10. The cations are in one fixed quasi-random arrangement. The cell's a and c are relaxed, and it keeps its hexagonal shape. The moments of Mn start high and parallel, and there is no Hubbard U. Values in r²SCAN, PBEsol, LDA and HSE06 are each relaxed again in that functional, on its own lattice. Gaps are between the last filled and the first empty level on four k-points that include Γ, after a search for lower electronic states. Optical permittivities and Born charges are by perturbation theory, on k-points that our DFT code refines. The ions' harmonic response, the stiffness and the Berry phases are by finite differences on a shifted 2×2×2 k-mesh, and in HSE06 on those four points.", "definitions": "Permittivities are relative and at fixed strain, stiffnesses are at fixed field, and piezoelectric constants are the proper ones. All are those of one domain, with no part from moving walls, hopping defects or a change of phase. Axis 3 is c, from a cation to the anion that it bonds along c, and the tensors are averaged about it. d33f = e33/C33 and e31f = e31 − e33·C13/C33 are a clamped film's, kt² = e33²/(e33² + ε₀·ε33·C33), and the sound speed is the longitudinal one at open circuit. The effective polar frequency is that at which one vibration with all the Born charges' strength would give the ions' part of the permittivity. The shifts are means along axis 3, for a field or a strain along it, and linearity is tested only there. Coordinations are Hoppe's effective ones.", "known_errors": ["Mean errors of r²SCAN+rVV10 against measurements at room temperature, with marks that were set beforehand: undoped wurtzites' stiffness, 5% on 15 values (mark 10%); undoped wurtzites' piezoelectric constants, 17% on 6 values (mark 20%); undoped wurtzites' static permittivity, 8% on 5 values (mark 15%); d33 in wurtzite alloys other than AlScN, 57% on 4 values (mark 30%), which misses; their gain in d33, 37% on 6 changes with doping (mark 50%); wurtzites' optical permittivity, 12% on 11 values (mark 10%) and 37% on 5 changes with doping (mark 50%), which misses.", "For ZnO and its alloys alone, the sizes were off by these amounts: static permittivity +12 to +18% (2 values); constants e +9 to +43% (3 values); constants d +71 to +122% (2 values); stiffness −19 to +14% (5 values); optical permittivity +13 to +20% (7 values).", "Most alloys' measured values are films' or resonators', and laboratories differ by up to about half, so that error may not all be the method's. Strained films, GaN's piezoelectric constants and hosts other than AlN, GaN and ZnO weren't checked against measurements.", "Against denser k-meshes, in three alloys, the semilocal permittivities, stiffnesses and e33 moved by 0.2% at most, and the shears' e by under 2%.", "In 8 polar cells VASP, along our DFT code's patterns of shifts, differed on average by 12.6% in the ions' part of ε33, 1.2% in e33 and 0.3% in C33.", "In 12 nitride alloys, the standard deviation between two or three quasi-random arrangements was 0 to 8% in e33, 1 to 12% in d33f and 0 to 5% in ε33."], "phases": {"wurtzite": {"static_permittivity_33": {"HSE06": 9.19}, "static_permittivity_11": {"HSE06": 8.24}, "optical_permittivity_33": {"HSE06": 3.84}, "optical_permittivity_11": {"HSE06": 3.78}, "e33_C_per_m2": {"HSE06": 1.17}, "e31_C_per_m2": {"HSE06": -0.57}, "e15_C_per_m2": {"HSE06": -0.43}, "d33_pm_per_V": {"HSE06": 11.3}, "d31_pm_per_V": {"HSE06": -5.5}, "d15_pm_per_V": {"HSE06": -10.8}, "d33f_pm_per_V": {"HSE06": 5.73}, "e31f_C_per_m2": {"HSE06": -1.17}, "thickness_coupling_kt2_percent": {"HSE06": 7.6}, "C33_GPa": {"HSE06": 205}, "C11_GPa": {"HSE06": 202}, "C12_GPa": {"HSE06": 119}, "C13_GPa": {"HSE06": 105}, "C44_GPa": {"HSE06": 40}, "sound_speed_along_c_km_per_s": {"HSE06": 6.39}, "gap_eV": {"r²SCAN+rVV10": 0.03, "r²SCAN": 0.03, "PBEsol": 0.0, "LDA": 0.0, "HSE06": 1.37}, "lattice_constants_A": {"r²SCAN+rVV10": [3.248, 5.225], "r²SCAN": [3.258, 5.242], "PBEsol": [3.245, 5.244], "LDA": [3.202, 5.185], "HSE06": [3.274, 5.249]}, "no_value": {"r²SCAN+rVV10": "Its gap is under 0.3 eV, so no response was calculated.", "r²SCAN": "Its gap is under 0.3 eV, so no response was calculated.", "PBEsol": "Its gap is under 0.3 eV, so no response was calculated.", "LDA": "Its gap is under 0.3 eV, so no response was calculated."}, "what_explains_them_in_r²SCAN+rVV10": {"c_over_a": 1.609, "mean_u": 0.3799, "least_and_most_buckling_of_a_column_A": [0.56, 0.65], "volume_per_cation_site_A3": 23.87, "density_g_per_cm3": 5.54, "by_element": {"Zn": {"coordination": 4.0, "bond_A": 1.969, "bader_charge_e": 1.28}, "Mn": {"coordination": 4.0, "bond_A": 2.034, "bader_charge_e": 1.44}, "O": {"coordination": 4.0, "bond_A": 1.978, "bader_charge_e": -1.31}}, "moment_muB": 40.0}}}, "changes": {"from": "ZnO, stress-free", "the wurtzite phase's static permittivity along c": {"HSE06": 0.15, "methods_agree_on_the_sign": "only one method"}, "the wurtzite phase's e33, in C/m²": {"HSE06": 0.01, "methods_agree_on_the_sign": "only one method"}, "the wurtzite phase's d33 with its plane clamped, in pm/V": {"HSE06": 0.43, "methods_agree_on_the_sign": "only one method"}, "the wurtzite phase's thickness coupling kt², in %": {"HSE06": 0.5, "methods_agree_on_the_sign": "only one method"}, "the wurtzite phase's C33, in GPa": {"HSE06": -14, "methods_agree_on_the_sign": "only one method"}}, "r²SCAN+rVV10_structure_of_the_wurtzite_phase": {"cell_A": [[9.744, 0.0, 0.0], [0.0, 11.252, 0.0], [0.0, 0.0, 10.451]], "fractional_positions": {"Zn": "0.0001 0.0008 0.9998; 0.1658 0.2489 0.9995; 0.9997 0.1657 0.2503; 0.1645 0.4140 0.2489; 0.9983 0.0002 0.4998; 0.1642 0.2495 0.5005; 0.9996 0.1669 0.7499; 0.1653 0.4146 0.7515; 0.0015 0.5008 0.9983; 0.1642 0.7515 0.9997; 0.0004 0.6679 0.2502; 0.1648 0.9189 0.2480; 0.9990 0.5004 0.5023; 0.1632 0.7517 0.4997; 0.9992 0.6665 0.7494; 0.1639 0.9186 0.7515; 0.3321 0.0001 0.0001; 0.4997 0.2496 0.0017; 0.3319 0.1680 0.2483; 0.5017 0.4130 0.2491; 0.5014 0.2480 0.4981; 0.3321 0.1659 0.7515; 0.3318 0.4979 0.0032; 0.5001 0.7503 0.9985; 0.4994 0.9195 0.2503; 0.5019 0.7513 0.5021; 0.5006 0.9187 0.7497; 0.8338 0.2505 0.9982; 0.6676 0.1655 0.2518; 0.6689 0.9992 0.5000; 0.8338 0.2493 0.5018; 0.6677 0.1659 0.7482; 0.8355 0.4167 0.7510; 0.6670 0.5004 0.9989; 0.8356 0.7498 0.9983; 0.8353 0.9174 0.2510; 0.6687 0.4998 0.5029; 0.8343 0.7498 0.5013; 0.6691 0.6683 0.7505; 0.8352 0.9165 0.7482", "Mn": "0.3322 0.0008 0.4992; 0.5024 0.4130 0.7514; 0.3311 0.6674 0.2477; 0.3326 0.4975 0.4959; 0.3315 0.6695 0.7519; 0.6674 0.0004 0.9996; 0.8360 0.4149 0.2504; 0.6682 0.6687 0.2507", "O": "0.9991 0.0013 0.1885; 0.1647 0.2486 0.1884; 0.9987 0.1660 0.4396; 0.1593 0.4139 0.4375; 0.9995 0.0018 0.6886; 0.1663 0.2489 0.6898; 0.9997 0.1667 0.9388; 0.1666 0.4152 0.9407; 0.0047 0.5034 0.1870; 0.1613 0.7544 0.1878; 0.9991 0.6654 0.4395; 0.1609 0.9160 0.4366; 0.0011 0.5000 0.6912; 0.1605 0.7543 0.6883; 0.0008 0.6661 0.9381; 0.1660 0.9175 0.9402; 0.3325 0.0014 0.1900; 0.5012 0.2468 0.1906; 0.3320 0.1723 0.4370; 0.5070 0.4141 0.4388; 0.3319 0.9994 0.6941; 0.4993 0.2429 0.6868; 0.3334 0.1670 0.9409; 0.4992 0.4166 0.9459; 0.3333 0.4938 0.1928; 0.4998 0.7563 0.1864; 0.3330 0.6724 0.4441; 0.5046 0.9157 0.4391; 0.3292 0.4973 0.6914; 0.5047 0.7527 0.6908; 0.3317 0.6653 0.9475; 0.4954 0.9155 0.9381; 0.6679 0.9996 0.1943; 0.8333 0.2445 0.1870; 0.6687 0.1655 0.4408; 0.8338 0.4157 0.4451; 0.6683 0.9995 0.6898; 0.8336 0.2506 0.6909; 0.6662 0.1717 0.9368; 0.8344 0.4175 0.9405; 0.6635 0.4981 0.1870; 0.8385 0.7533 0.1869; 0.6673 0.6660 0.4454; 0.8339 0.9152 0.4402; 0.6716 0.5024 0.6916; 0.8345 0.7506 0.6899; 0.6674 0.6673 0.9402; 0.8383 0.9148 0.9367"}}, "run_times": ["one phase's search with PET-MAD, and its r²SCAN+rVV10 relaxations in our DFT code, 2 runs (96 atoms): 211 to 221 s each on 8 vCPUs (Intel Xeon).", "r²SCAN+rVV10 relaxations and responses to fields and strains, for 1 phase, in our DFT code (96 atoms): 766 s on 16 vCPUs (Intel Xeon).", "the phases relaxed again in r²SCAN, in our DFT code, with steps from PET-MAD (96 atoms): 138 s on 8 vCPUs (AMD EPYC).", "r²SCAN relaxations and responses to fields and strains, for 1 phase, in our DFT code (96 atoms): 698 s on 16 vCPUs (Intel Xeon).", "the phases relaxed again in PBEsol, in our DFT code, with steps from PET-MAD (96 atoms): 140 s on 8 vCPUs (Intel Xeon).", "PBEsol relaxations and responses to fields and strains, for 1 phase, in our DFT code (96 atoms): 131 s on 16 vCPUs (AMD EPYC).", "the phases relaxed again in LDA, in our DFT code, with steps from PET-MAD (96 atoms): 155 s on 8 vCPUs (Intel Xeon).", "LDA relaxations and responses to fields and strains, for 1 phase, in our DFT code (96 atoms): 327 s on 16 vCPUs (Intel Xeon).", "HSE06 relaxations and responses to fields and strains, for 1 phase, in our DFT code (96 atoms): 534 s on one H100."]}